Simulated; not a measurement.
{"step": "SiH3Cl* → SiH2Cl* + H*", "face": "CsCl-type RuSi(110)", "about": "Part of a network of reactions for the thermal atomic layer deposition of RuSi on itself. The slab was cut from the crystal at rev-vdW-DF2's lattice (a = 2.931 Å), and is 6.3 Å thick, with its lowest 50% of atoms held and Ru and Si outermost. In rev-vdW-DF2 it had the lowest surface energy of 8 endings of 5 low-index faces that aren't polar, each in its smallest cell, at chemical potentials midway between those of the film's equilibria with its two neighbouring solids. In rev-vdW-DF2's tests of this slab with Cl, CO and an adatom, a finer k-mesh than the energies' moved an energy of adsorption by up to 0.03 eV (1.5%), a wider cell (where the site was the same) by 0.02 eV (1.1%), and more held layers by 0.04 eV (2.2%), where the percentages are of those energies' mean size. The film is taken to be this form of the crystal, though it may grow in another, or be amorphous.", "method": "Plane-wave PAW DFT in our DFT code. rev-vdW-DF2 made the structures and vibrations, from starts that learned potentials proposed, and r²SCAN+rVV10, optB88-vdW and RPBE are single points on those structures. optB88-vdW is close kin to rev-vdW-DF2, so their agreement shows little, and RPBE has no dispersion, so it binds large fragments too weakly. A star marks what is adsorbed. Each fragment is alone in its cell on a clean face, where a film that grows is crowded and rough. Energies are electronic, with no zero-point energy unless they say so. The slab is Ru32Si32, with its lowest 32 atoms held, in a cell of 0.97 nm² by 22.5 Å, with a dipole correction. Its k-mesh is 2×2 shifted for structures and 3×3 for energies, which are extrapolated from a Gaussian smearing of 0.2 eV. Each energy had a search for lower electronic states. rev-vdW-DF2's also tested for a magnet, and the other methods have spin only where it found one. Wavenumbers are with the slab held still, so by the reduced mass the stretch of a bond to one of its atoms is too low, by up to about half where that atom is much the lighter. Reactants and products are each at their lowest found, and apart, from runs that aren't among those timed here. For a metal complex that any cycle doses, a whole silane, H2, O2, O3 and N2O, that is only among the forms in which it lands from the gas. Free molecules and solids were relaxed in rev-vdW-DF2 too, in cells and meshes of their own, and each method has one cutoff for them and the slab. Atoms count as bonded within 1.22 times the sum of their covalent radii plus 0.1 Å, and hollows of different stacking aren't told apart.", "search": "The learned potential PET-MAD began 18 scans and 40 guesses with the bonds half made, and refined the lowest, which it also tried at 24 other places. DFT tried 1 of the lowest paths, and a lower one may exist. Moves between sites and conformers are taken to be faster than the step. One calculator jumped between all these structures, which is the likely cause of any warning on its trajectory's energy.", "known_errors": ["Against 15 barriers of small molecules on Ru, Rh, Ir and NiAl, derived from measurements (three are those of functionals that match molecular beams, one of them RPBE), the mean absolute error was 0.41 eV (46% of the mean size) in rev-vdW-DF2, 0.50 (55%) in r²SCAN+rVV10, 0.35 (39%) in optB88-vdW and 0.16 (18%) in RPBE. On average rev-vdW-DF2 put the 7 from the gas 0.56 eV (77%) too low, the 5 splittings on the surface 0.29 eV (31%) too low and the 3 recombinations 0.28 eV (22%) too high. In rev-vdW-DF2, 29 differences between them of over 0.2 eV (0.87 on average) were 58% off, and 86% had the right sign. So rev-vdW-DF2 missed our pass mark (0.2 eV and 25%, with differences under 50% off and 85% right in sign). RPBE met it. Trends between faces are barely tested. No measured case had a halogen, a precursor or a large ligand, or was on Mo or a silicide.", "A random 162 steps were searched again on PET-MAD alone, about three times as hard and from another seed. In rev-vdW-DF2 its top was over 0.1 eV lower (about 14% of a typical barrier) in 24, and that much higher in 11. Only 10 of the lower ones were converged saddles that lead to the products, and those were at most 0.5 eV lower.", "As a test of the program alone, VASP made r²SCAN+rVV10 single points on the same structures for 1099 steps of smaller fragments without spin. Its barriers differed from our DFT code's by a mean 0.004 eV (0.6% of their mean size), and by at most 0.03."], "outcome": "The top is a saddle that was converged on DFT's forces, with a negative curvature along its mode. DFT relaxations from its two sides gave the structures before and after it. Those could stop at 0.05 eV/Å, so either may be a shelf and no true minimum.", "top_above_the_reactants_eV": {"rev-vdW-DF2": 0.33, "r²SCAN+rVV10": 0.42, "optB88-vdW": 0.33, "RPBE": 0.38, "range": "0.09 eV, 25% of their mean size (0.09 eV without RPBE)"}, "top_above_the_free_molecule_eV": {"rev-vdW-DF2": -1.35, "r²SCAN+rVV10": -1.47, "optB88-vdW": -1.16, "RPBE": -0.55, "range": "0.92 eV, 81% of their mean size (0.31 eV without RPBE)", "signs": "agree"}, "reaction_energy_eV": {"rev-vdW-DF2": -0.01, "r²SCAN+rVV10": 0.03, "optB88-vdW": -0.04, "RPBE": 0.01, "range": "0.07 eV, of values near zero (0.07 eV without RPBE)", "signs": "too near zero to tell"}, "rates": {"about": "By transition-state theory, at kT/h over the highest in free energy of the top and the two sides, with no tunnelling, diffusion or count of equivalent paths. Where two fragments meet, a constant is per site, and is to be multiplied by both coverages. The adsorbate's atoms vibrate harmonically on a rigid slab, with imaginary modes and those under 50 cm⁻¹ raised to that, which understates the entropy of what is loosely bound.", "°C": [200, 300, 400], "forward": {"rev-vdW-DF2_zero_point_change_to_the_top_eV": -0.07, "rev-vdW-DF2_prefactor_over_the_top_at_300_°C_per_s": "1.8e+13", "log10_rate_constant_per_s": {"rev-vdW-DF2": [10.4, 10.9, 11.3], "r²SCAN+rVV10": [9.4, 10.1, 10.7], "optB88-vdW": [10.4, 10.9, 11.3], "RPBE": [9.9, 10.5, 11.0], "range": [1.0, 0.8, 0.6], "range_without_RPBE": [1.0, 0.8, 0.6]}}, "backward": {"rev-vdW-DF2_zero_point_change_to_the_top_eV": -0.04, "rev-vdW-DF2_prefactor_over_the_top_at_300_°C_per_s": "8.3e+12", "log10_rate_constant_per_s": {"rev-vdW-DF2": [9.7, 10.3, 10.7], "r²SCAN+rVV10": [9.2, 9.9, 10.3], "optB88-vdW": [9.4, 10.0, 10.5], "RPBE": [9.4, 10.0, 10.5], "range": [0.5, 0.4, 0.4], "range_without_RPBE": [0.5, 0.4, 0.4]}}, "from_the_gas": {"about": "Of an ideal gas that is trapped at every collision, and then either leaves or takes this step, on 15 sites a nm².", "collisions_per_site_and_s_at_10_Pa": [9900.0, 9000.0, 8300.0], "log10_chance_per_collision": {"rev-vdW-DF2": [0.0, 0.0, 0.0], "r²SCAN+rVV10": [0.0, 0.0, 0.0], "optB88-vdW": [0.0, 0.0, 0.0], "RPBE": [0.0, 0.0, 0.0], "range": [0.0, 0.0, 0.0], "range_without_RPBE": [0.0, 0.0, 0.0]}}}, "in_rev-vdW-DF2": {"apart": {"SiH3Cl*": "Si to 2 Ru; H to 1 Ru (×2)", "H*": "H to 1 Ru", "SiH2Cl*": "Si to 2 Ru; H to 1 Ru"}, "along_the_path": {"before": {"eV_against_the_top_on_the_structures_mesh": -0.34, "parting_Si1–H2_Å": 1.82, "bonded": "Si to 2 Ru; H to 1 Ru (×2)"}, "top": {"eV_against_the_top_on_the_structures_mesh": 0.0, "parting_Si1–H2_Å": 3.26, "bonded": "Si to 2 Ru and 1 Si; H to 1 Ru (×2)"}, "after": {"eV_against_the_top_on_the_structures_mesh": -0.25, "parting_Si1–H2_Å": 4.28, "bonded": "Si to 2 Ru; H to 1 Ru (×2)"}}, "at_the_top": {"bonds_to_the_slab_Å": {"Si1–Ru(s)": [2.39, 2.53], "Si1–Si(s)": [2.93], "H2–Ru(s)": [1.69], "H4–Ru(s)": [1.72]}, "own_bonds_Å": {"Si1–H3": 1.49, "Si1–H4": 1.74, "Si1–Cl5": 2.1}, "bader_charge_e": -0.06, "bader_charges_e": {"Si1": 1.86, "H2": -0.14, "H3": -0.62, "H4": -0.42, "Cl5": -0.74}, "work_function_eV": {"clean": 5.14, "with_it": 5.31}, "d_band_centre_of_the_bonded_atoms_when_clean_eV": -1.33, "largest_move_of_a_slab_atom_Å": 0.17, "wavenumbers_cm-1": "480i 48 67 131 197 260 290 433 493 611 786 1029 1577 1620 2123", "structure_Å": "Si1 0.00 0.00 1.97; H2 1.88 2.56 1.23; H3 -0.95 0.67 2.90; H4 -0.98 -1.41 1.72; Cl5 1.38 -0.86 3.29; Si(s) -1.74 1.18 -0.07; Ru(s) 0.79 1.03 -0.03; Ru(s) -0.87 -1.34 0.01; Ru(s) 2.47 3.40 -0.11"}}, "doubts": ["Some of these results are doubtful; see the notes after them."], "notes_on_the_results": {"doubts": ["On PET-MAD the molecule broke as it landed in 25 of 40 tries, so it probably also has a faster way to split than this one."]}, "run_times": ["a search for a fragment's poses with the learned potential PET-MAD (69 atoms): 256 s on 16 vCPUs (AMD EPYC).", "a search for a step's saddles with the learned potential PET-MAD (69 atoms): 638 s on 16 vCPUs (AMD EPYC).", "rev-vdW-DF2 search for a saddle and its ends in our DFT code, with the learned potential PET-MAD choosing the steps (69 atoms): 930 s on 16 vCPUs (AMD EPYC).", "rev-vdW-DF2 relaxation of a slab in our DFT code (64 atoms): 22 s on 16 vCPUs (AMD EPYC).", "rev-vdW-DF2 single point on a slab in our DFT code, with a search for lower electronic states, 3 runs (64 to 69 atoms): 13 to 243 s each on 16 vCPUs (AMD EPYC).", "r²SCAN+rVV10 single point on a slab in our DFT code, with a search for lower electronic states, 2 runs (64 to 69 atoms): 57 to 108 s each on 16 vCPUs (AMD EPYC).", "optB88-vdW single point on a slab in our DFT code, with a search for lower electronic states, 2 runs (64 to 69 atoms): 25 to 39 s each on 16 vCPUs (AMD EPYC).", "RPBE single point on a slab in our DFT code, with a search for lower electronic states, 2 runs (64 to 69 atoms): 15 to 28 s each on 16 vCPUs (AMD EPYC).", "rev-vdW-DF2 force constants of an adsorbate by finite differences in our DFT code (69 atoms): 300 s on 16 vCPUs (AMD EPYC)."]}